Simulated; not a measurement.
{"formula": "CrPt3", "space_group": "Pm-3m", "property": "magnetic moments under pressure", "method": {"name": "r²SCAN, from cells of slightly less and more volume with the shape and atoms relaxed, at 0 K", "program": "dft", "known_error": "In our tests of r²SCAN on three strongly magnetic metals, the net moment's fall with pressure was within 12% of the measured one in two of them, but three times too small in YFe₂, and in 29 crystals whose d ln m/d ln V was 1 or more, another meta-GGA found no magnetic order in half, and typically differed by a factor of two in the rest."}, "notes": ["The values leave out spin–orbit coupling.", "The remaining notes are on the crystal's structure and ground state.", "A non-collinear magnetic order, of which none was calculated, may be lower.", "r²SCAN can give a metal moments that are too large, or that the real one lacks, and can choose the wrong order."], "caution": "The crystal's structure or ground state is in some doubt; see the notes after the results.", "values": {"log_moment_slope_with_log_volume": 0.71, "hydrostatic_bulk_modulus_GPa": 236}, "structure": {"cell": {"a": 3.9}, "sites": [["Cr", "1a", 0, 0, 0], ["Pt", "3c", 0, 0.5, 0.5]], "relaxed_in": "r²SCAN", "starting_structure": "a measured one from the Crystallography Open Database"}, "ground_state": {"method": "r²SCAN", "program": "dft", "energy_above_hull_meV_per_atom": 0, "magnetic_order": "antiferromagnetic", "kind_of_order_is_decided_in_this_method": false}, "notes_on_the_results": {"notes": ["With 2% less and more volume (steps of 0.02 in ln V), and the shape and atoms relaxed, in the same magnetic order, the pressure changes by +4.98 and −4.47 GPa, which is a bulk modulus of 236 GPa.", "The integral of the spin density's size, which is 0.95 μB per atom, changes by −1.43% when squeezed and by +1.41% when stretched, so d ln m/d ln V is 0.71.", "The remaining notes are on the crystal's structure and ground state.", "Learned potentials relaxed some other structures of this formula and put them higher, and DFT didn't calculate them, so one may still be lower.", "The magnetic order is undecided, since the lowest states are too close to rank with confidence.", "In its magnetic order, a distortion strains the crystal by up to 0.5% and shifts atoms by up to 0.04 Å, which is averaged out in the structure that is given."]}, "run_times": {"this_property": ["r²SCAN relaxation in a fixed cell, 7 runs (16 atoms, 392 k-points, spin-polarised): from 26 s (1 step) to 98 s (5 steps) on 16 vCPUs (AMD EPYC), summing to 5.8 min."]}}